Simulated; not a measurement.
{"formula": "Ni2IrB", "space_group": "Cmcm", "property": "magnetic moments under pressure", "method": {"name": "r²SCAN, from cells of slightly less and more volume with the shape and atoms relaxed, at 0 K", "program": "dft", "known_error": "In our tests of r²SCAN on three strongly magnetic metals, the net moment's fall with pressure was within 12% of the measured one in two of them, but three times too small in YFe₂, and in 29 crystals whose d ln m/d ln V was 1 or more, another meta-GGA found no magnetic order in half, and typically differed by a factor of two in the rest."}, "notes": ["The values leave out spin–orbit coupling."], "caution": "The crystal's structure or ground state is in some doubt; see the notes after the results.", "structure": {"cell": {"a": 2.838, "b": 8.2, "c": 7.009}, "sites": [["Ni", "8f", 0, 0.1399, 0.0658], ["Ir", "4c", 0, 0.4226, 0.25], ["B", "4c", 0, 0.7247, 0.25]], "relaxed_in": "r²SCAN", "starting_structure": "a calculated one from the Alexandria database"}, "values": {"log_moment_slope_with_log_volume": 2.83, "hydrostatic_bulk_modulus_GPa": 270}, "ground_state": {"method": "r²SCAN", "program": "dft", "energy_above_hull_meV_per_atom": 38, "magnetic_order": "ferromagnetic", "kind_of_order_is_decided_in_this_method": false}, "notes_on_the_results": {"notes": ["With 2% less and more volume (steps of 0.02 in ln V), and the shape and atoms relaxed, in the same magnetic order, the pressure changes by +5.68 and −5.12 GPa, which is a bulk modulus of 270 GPa. Each 1% of volume changes a by 0.22%, b by 0.29% and c by 0.49%.", "The integral of the spin density's size, which is 0.20 μB per atom, changes by −6.22% when squeezed and by +5.09% when stretched, so d ln m/d ln V is 2.83. The net moment changes by −0.039 and +0.031 μB per formula unit.", "The remaining notes are on the crystal's structure and ground state.", "The magnetic order is undecided, since the lowest states are too close to rank with confidence. DFT often gives a metal weak moments that the real one lacks, so this one's may not be real."]}, "run_times": {"this_property": ["r²SCAN relaxation in a fixed cell, 8 runs (8 atoms, 1,080 k-points, spin-polarised): from 21 s (2 steps) to 35 s (4 steps) on 16 vCPUs (AMD EPYC), summing to 3.4 min."]}}